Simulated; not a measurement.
{"material": "amorphous Si₆₄Mg₂₇Ti₉ oxide", "family": "silicate glasses and oxynitrides", "design": {"base": "Si", "second": "Mg", "second_percent": 27, "third": "Ti", "third_percent": 9, "fourth": null, "fourth_percent": 0, "nitrogen": 0}, "nominal_atomic_percent": {"Mg": 9.89, "O": 63.37, "Si": 23.44, "Ti": 3.3}, "method": "One cell of this glass, which learned potentials quenched from the melt and DFT then relaxed. One cell's values scatter about the glass's. Springs kept the hot anions from pairing. So fast a quench leaves more disorder than a real glass has, and the composition may really crystallise or unmix. VASP then calculated the cells in r²SCAN+rVV10 at one k-point, without spin. A cell counts as relaxed if no force is over 0.15 eV/Å. A learned potential proposes how the ions follow a strain or a field, and directions in which it slides are pinned. That can leave one cell's modulus a fifth too high. The moduli are Voigt's averages, an upper bound. Neighbours are counted within 1.32 times the cation's usual distance to its three nearest anions, and their means are over the cations. The mean bond length averages each kind of bond's median. The formation energy is from the elements' crystals and molecules, whose runs had their own cutoff and k-meshes, with no correction. The electrons' responses are plain r²SCAN's. The spectrum is of independent electrons on a finer mesh, with the empty bands raised by HSE06's shift. Tauc's line is fitted where α is 30,000 to 100,000 per cm, and no gap is given where it ends well below the cells' lowest transitions. The index is at 633 nm, from ε∞ in a finite field, with that spectrum's dispersion.", "check_against_measurements": {"summary": "Against measurements on dense films and bulk glasses of oxides and oxynitrides, this method's mean error, and its root-mean-square error in a change, were: density 1% low and 5% (45 cases); Young's modulus 18% low and 21% (29 cases); index 1% high and 3% (34 cases); dielectric constant κ 3% low and 37% (76 cases); Tauc gap 13% low and 23% (31 cases, and 1 with no value). Over amorphous materials of all sorts, they were 1% high and 2% for 50 bond lengths, and 1% high and 13% for 53 coordination numbers. No formation energy or thermal conductivity was compared.", "properties": {"density": {"bar": "met", "least_change_taken_as_resolved": "12%"}, "Young's modulus": {"bar": "missed, with an error in a change of 21% (23% among films), against a bar of 11% and 64% for predicting no change", "least_change_taken_as_resolved": "26%"}, "refractive index": {"bar": "missed, with an error in a change of 4.1% among films, against a bar of 3.5% and 19% for predicting no change", "least_change_taken_as_resolved": "7%"}, "dielectric constant κ": {"bar": "missed, with an error in a change of 37% (45% among films), against a bar of 15% and 90% for predicting no change", "least_change_taken_as_resolved": "57%"}, "Tauc gap": {"bar": "missed, with an error in a change of 23%, against a bar of 9% and 39% for predicting no change", "least_change_taken_as_resolved": "26%"}, "mean bond length": {"bar": "missed, with an error in a change of 2.7% among films, against a bar of 2% and 22% for predicting no change", "least_change_taken_as_resolved": "4%"}, "mean coordination number": {"bar": "missed, with an error in a change of 13% (15% among films), against a bar of 10% and 69% for predicting no change", "least_change_taken_as_resolved": "17%"}}}, "atoms_in_the_cell": {"Mg": 10, "O": 64, "Si": 23, "Ti": 4}, "density_g_per_cm3": 2.684, "youngs_modulus_gpa": 80.654, "mean_coordination": 4.135, "mean_bond_length_angstrom": 1.759, "formation_energy_ev_per_atom": -2.994, "bulk_modulus_gpa": 61.242, "shear_modulus_gpa": 31.493, "failures": [], "structure_from_the_learned_potential": {"cubic_cell_side_angstrom": 10.953, "positions_angstrom": {"Mg": [[5.831, 1.962, 6.185], [2.868, 10.83, 0.779], [0.864, 8.524, 1.718], [2.645, 2.439, 5.675], [6.438, 7.189, 6.64], [0.458, 9.88, 4.316], [4.784, 6.891, 8.91], [9.463, 3.98, 9.85], [4.521, 0.471, 9.128], [1.63, 1.624, 9.287]], "O": [[8.995, 7.047, 3.376], [0.971, 4.817, 7.51], [3.774, 7.802, 4.817], [9.655, 0.867, 7.198], [3.147, 8.073, 9.336], [2.702, 8.912, 1.017], [9.647, 0.049, 0.272], [7.827, 2.696, 6.245], [4.799, 6.316, 7.001], [10.362, 3.203, 6.305], [7.547, 5.39, 5.988], [0.717, 7.202, 8.411], [9.289, 6.702, 9.413], [4.878, 4.016, 0.139], [2.303, 3.861, 10.464], [2.477, 5.805, 3.806], [7.777, 7.953, 5.535], [10.172, 6.413, 6.299], [6.693, 8.026, 2.312], [4.127, 4.861, 8.821], [9.339, 1.279, 4.657], [1.804, 3.201, 3.944], [5.39, 5.893, 1.919], [3.076, 0.901, 2.56], [7.283, 6.762, 0.117], [3.468, 4.064, 6.21], [2.856, 9.414, 6.692], [1.727, 6.939, 6.055], [9.147, 8.651, 1.382], [0.355, 8.081, 10.839], [8.091, 9.871, 7.321], [3.775, 2.212, 9.32], [2.603, 10.703, 9.028], [1.332, 4.634, 1.807], [1.318, 8.181, 3.69], [10.896, 2.902, 9.038], [10.887, 1.848, 2.061], [4.894, 7.639, 0.108], [6.471, 3.573, 2.202], [8.299, 9.002, 9.906], [1.26, 0.771, 0.099], [5.542, 9.115, 6.406], [0.057, 9.805, 8.099], [8.61, 3.479, 0.498], [0.219, 5.46, 10.463], [2.619, 6.346, 0.331], [7.154, 10.252, 0.856], [0.493, 10.4, 2.253], [8.334, 9.745, 3.48], [1.664, 2.207, 7.335], [5.629, 0.48, 2.629], [6.813, 0.305, 5.342], [3.818, 3.925, 2.519], [4.408, 1.802, 4.786], [8.242, 4.278, 8.393], [6.714, 7.299, 8.594], [5.796, 0.455, 7.628], [6.535, 1.763, 0.377], [4.693, 10.923, 0.1], [8.066, 1.59, 2.411], [10.169, 9.562, 5.674], [5.853, 3.793, 7.135], [4.105, 10.249, 4.438], [1.306, 0.699, 4.7]], "Si": [[1.6, 5.081, 0.288], [7.867, 7.439, 9.692], [5.148, 4.319, 1.704], [4.47, 4.756, 7.161], [6.661, 10.354, 6.729], [6.076, 7.101, 1.137], [9.327, 1.99, 6.106], [0.012, 0.54, 1.092], [4.058, 9.171, 5.621], [3.238, 7.824, 10.952], [2.374, 4.425, 3.042], [2.279, 7.205, 4.556], [4.32, 0.677, 3.634], [10.839, 6.975, 9.83], [5.967, 0.381, 0.982], [0.631, 6.299, 7.024], [7.492, 4.141, 7.042], [8.254, 8.313, 2.71], [0.477, 3.267, 7.564], [8.602, 9.777, 0.327], [3.832, 3.67, 9.916], [9.755, 10.181, 7.06], [7.542, 2.69, 1.306]], "Ti": [[8.764, 6.646, 5.187], [7.941, 0.493, 3.814], [1.356, 1.532, 3.2], [1.872, 9.313, 8.266]]}}, "structure_relaxed_by_dft": {"cubic_cell_side_angstrom": 10.919, "positions_angstrom": {"Mg": [[5.81, 1.936, 6.175], [2.862, 10.816, 0.787], [0.837, 8.523, 1.703], [2.625, 2.417, 5.649], [6.444, 7.156, 6.602], [0.45, 9.859, 4.309], [4.752, 6.885, 8.857], [9.434, 3.97, 9.825], [4.518, 0.463, 9.112], [1.641, 1.614, 9.259]], "O": [[8.99, 6.964, 3.313], [0.966, 4.798, 7.495], [3.764, 7.779, 4.775], [9.59, 0.845, 7.203], [3.134, 8.05, 9.318], [2.683, 8.908, 1.03], [9.613, 0.081, 0.257], [7.792, 2.669, 6.238], [4.788, 6.302, 6.952], [10.327, 3.177, 6.288], [7.5, 5.348, 5.966], [0.717, 7.19, 8.358], [9.26, 6.715, 9.359], [4.893, 4.03, 0.124], [2.304, 3.863, 10.442], [2.482, 5.797, 3.754], [7.768, 7.884, 5.449], [10.12, 6.371, 6.27], [6.692, 8.016, 2.32], [4.094, 4.86, 8.778], [9.319, 1.258, 4.644], [1.793, 3.188, 3.94], [5.384, 5.88, 1.938], [3.062, 0.908, 2.564], [7.265, 6.752, 0.119], [3.425, 4.056, 6.17], [2.856, 9.368, 6.691], [1.72, 6.894, 6.007], [9.151, 8.633, 1.37], [0.372, 8.1, 10.77], [8.063, 9.785, 7.293], [3.774, 2.205, 9.297], [2.603, 10.672, 9.018], [1.29, 4.607, 1.803], [1.298, 8.169, 3.662], [10.861, 2.887, 9.026], [10.838, 1.885, 2.054], [4.88, 7.631, 0.126], [6.451, 3.554, 2.217], [8.256, 9.0, 9.869], [1.265, 0.794, 0.107], [5.539, 9.062, 6.373], [0.044, 9.777, 8.134], [8.601, 3.514, 0.528], [0.211, 5.467, 10.422], [2.605, 6.338, 0.366], [7.142, 10.222, 0.882], [0.483, 10.408, 2.254], [8.366, 9.694, 3.492], [1.657, 2.178, 7.313], [5.626, 0.495, 2.636], [6.801, 0.29, 5.324], [3.792, 3.895, 2.483], [4.397, 1.806, 4.782], [8.202, 4.268, 8.383], [6.678, 7.29, 8.558], [5.778, 0.433, 7.61], [6.535, 1.767, 0.372], [4.683, 10.891, 0.114], [8.069, 1.575, 2.392], [10.173, 9.509, 5.691], [5.809, 3.765, 7.119], [4.096, 10.224, 4.436], [1.304, 0.699, 4.709]], "Si": [[1.582, 5.076, 0.294], [7.833, 7.433, 9.655], [5.136, 4.311, 1.7], [4.435, 4.745, 7.118], [6.645, 10.302, 6.706], [6.064, 7.091, 1.148], [9.291, 1.963, 6.096], [0.001, 0.579, 1.084], [4.048, 9.131, 5.606], [3.225, 7.811, 0.02], [2.355, 4.404, 3.023], [2.268, 7.188, 4.513], [4.31, 0.682, 3.63], [10.809, 6.98, 9.778], [5.962, 0.389, 0.99], [0.624, 6.273, 6.984], [7.446, 4.112, 7.033], [8.263, 8.271, 2.703], [0.474, 3.248, 7.55], [8.583, 9.762, 0.325], [3.829, 3.672, 9.884], [9.726, 10.125, 7.069], [7.537, 2.693, 1.313]], "Ti": [[8.734, 6.549, 5.118], [7.924, 0.473, 3.792], [1.33, 1.524, 3.196], [1.858, 9.285, 8.263]]}}, "run_times": ["melt and quench on the learned potential PET-MAD-S 1.6 (with VASP's single points, to correct its pressure), 6 runs (101 atoms): 3,613 to 4,026 s each on 4 vCPUs (Intel Xeon).", "r²SCAN+rVV10 relaxation in VASP, 6 runs (101 atoms): 296 to 622 s each on 16 vCPUs (AMD EPYC, Intel Xeon).", "r²SCAN response to a field in VASP, 4 runs (101 atoms): 1,320 to 2,989 s each on 16 vCPUs (AMD EPYC).", "r²SCAN+rVV10 force constants in VASP, 4 runs (101 atoms): 428 to 834 s each on 16 vCPUs (AMD EPYC).", "r²SCAN+rVV10 elastic constants in VASP, 5 runs (101 atoms): 759 to 2,054 s each on 16 vCPUs (AMD EPYC, Intel Xeon).", "HSE06 levels in VASP, 4 runs (101 atoms): 115 to 197 s each on 16 vCPUs (AMD EPYC, Intel Xeon).", "r²SCAN optical spectrum in VASP, 4 runs (101 atoms): 465 to 563 s each on 16 vCPUs (AMD EPYC, Intel Xeon).", "r²SCAN+rVV10 elastic constants in VASP, with no result: 1,177 s on 16 vCPUs (AMD EPYC)."]}